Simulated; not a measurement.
{"formula": "BaCo10As6", "space_group": "Pnma", "property": "a calculation that gave no result", "of": {"calculation": "magnetocrystalline anisotropy", "settings": {"functional": "r2SCAN", "self-consistent": false}}, "method": {"name": "magnetocrystalline anisotropy, for the crystal as relaxed in r²SCAN", "program": "dft"}, "notes": ["The remaining notes are on the crystal's structure and ground state.", "r²SCAN puts the magnetic metals Cr, Fe and Co too low in energy beside many of their compounds, so one that has been made can seem unstable, most of all where that element is among its competing phases.", "r²SCAN can give a metal moments that are too large, or that the real one lacks, and can choose the wrong order."], "structure": {"cell": {"a": 16.304, "b": 6.81, "c": 8.983}, "sites": [["Ba", "4c", 0.2499, 0.25, 0.0405], ["Co", "4c", 0.0414, 0.25, 0.818], ["Co", "4c", 0.2023, 0.25, 0.6552], ["Co", "4c", 0.2972, 0.25, 0.4193], ["Co", "4c", 0.4378, 0.25, 0.2416], ["Co", "8d", 0.0653, 0.0062, 0.2836], ["Co", "8d", 0.0706, 0.059, 0.5693], ["Co", "8d", 0.0736, 0.5628, 0.0073], ["As", "4c", 0.0428, 0.25, 0.0859], ["As", "4c", 0.1577, 0.25, 0.4094], ["As", "4c", 0.3423, 0.25, 0.6678], ["As", "4c", 0.4563, 0.25, 0.9801], ["As", "8d", 0.1489, 0.0058, 0.7901]], "relaxed_in": "r²SCAN", "starting_structure": "a measured one from the Crystallography Open Database"}, "ground_state": {"method": "r²SCAN", "program": "dft", "energy_above_hull_meV_per_atom": 60, "magnetic_order": "antiferromagnetic"}, "notes_on_the_results": {"notes": ["The anisotropy is not settled, since a run on its k-mesh couldn't be finished in the memory that a run is given here."]}, "run_times": {"this_calculation": ["r²SCAN single point with force-theorem magnetic anisotropy, stopped by an error, 2 runs (68 atoms, 64 k-points, spin-polarised): 3.0 to 3.3 h each on 16 vCPUs (Intel Xeon).", "r²SCAN single point with force-theorem magnetic anisotropy, out of memory (68 atoms, 64 k-points, spin-polarised): 24 s on 32 vCPUs (Intel Xeon).", "Together these used 101 vCPU-hours."]}}